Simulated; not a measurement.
{"property": "capture of carriers at a defect's level", "host": "β-Ga₂O₃", "formula": "Ga2O3", "space_group": "C2/m", "defect": "Be on a site of Ga next to Ca on a site of Ga", "symbol": "Be_Ga–Ca_Ga", "level": "(+1/0)", "lies_on": "site 1 of Ga's 2 kinds (4 O at a mean 1.84 Å in the crystal) and site 2 of Ga's 2 kinds (6 O at a mean 2.00 Å in the crystal)", "series": ["Capture at the levels of Be_Ga–Ca_Ga in β-Ga₂O₃", "Capture at the (+1/0) level of Be_Ga in β-Ga₂O₃, alone and with a neighbouring defect", "Capture at the (+1/0) level of Ca_Ga in β-Ga₂O₃, alone and with a neighbouring defect"], "method": "Every value is calculated by DFT, and not measured, in our plane-wave PAW DFT code. Each is under its method's name: the screened hybrid HSE06; DD-r²SCAN, which is r²SCAN with a share of 1/ε∞ = 0.265 of unscreened exact exchange; the middle-range hybrid HISS; or plain r²SCAN, whose gap is too narrow. The cell has 170 sites, on r²SCAN's lattice, with one mean-value k-point and smooth cutoffs centred on 510 eV (HSE06 and HISS) and 540 eV (DD-r²SCAN and r²SCAN). Each charge's start came from a search of many sites, shapes and spins in r²SCAN and HSE06, on an earlier build. HSE06 relaxed those starts. To find two states that a downhill path joins, one charge's structure is then given the other charge and relaxed. Each method relaxed both states at those spins, and followed each along the line through the minima, with closed shells kept unpolarised. Lower electronic states were searched for at both minima's structures, and not at the other points. The points take a looser SCF tolerance than the default, which moved a test's energy by under 0.2 meV. Where the carrier leaves its orbital on the defect, the difference of the two curves is extended as a straight line. Levels have Kumagai and Oba's correction (Phys. Rev. B 89, 195205), and count from that method's own band edges. The ions beyond the cell are added, as a second vibration that a point charge displaces, to the relaxation energies, Huang–Rhys factors, light, barriers and cross-sections. Cross-sections follow Alkauskas, Yan and Van de Walle (Phys. Rev. B 90, 075202), on each method's anharmonic curves. All take HSE06's electron–phonon coupling with the bands within 26 meV of the edge, uncorrected for the cell's charge, and a point charge's Sommerfeld factor at HSE06's harmonic mean mass. That analysis is by our own code. There is no spin–orbit coupling, dispersion term, vibrational entropy or narrowing of the gap by vibrations.", "lab_check": {"result": "This kind missed most of the marks that were set before it was compared with measurements. Only its levels passed. The figures are HSE06's, mostly for Si, Ge and GaN, and no gate oxide or silicon nitride was checked.", "levels": "Passed in HSE06 and DD-r²SCAN, and missed in the other two. 55 of 57 were found, and missed by 0.13 eV on average (10% of the gap), and by up to 0.67. DD-r²SCAN's missed by 0.13, HISS's by 0.18 and r²SCAN's by 0.28. Differences within a host missed by 0.14 eV, which is 90% of their mean size, though those over 0.2 eV had the right sign in 93% of pairs. The only three in oxides (Ga₂O₃ and ZnO) were all about 0.4 eV too shallow (34 to 71% of their depth). HSE06's gaps of GaN and AlN are 8% too narrow, and the other hybrids' 5 to 16% too wide. Oxides' gaps may be further off.", "relaxation_energies": "Missed. 20 were too large by 0.17 eV on average (53% of the measured mean), as an offset and not a factor, and the other hybrids' were larger still. In GaN about 0.07 eV of that comes from how the measured ones are defined. Changes within a host were good to 28%, and those over 0.1 eV had the right sign in 96% of pairs. Ten phonon energies were 37% too low, largely as they leave out the ions beyond the cell.", "light": "Missed. All 16 energies were too low, by 0.45 eV on average (17%; DD-r²SCAN's missed by 12% and HISS's by 11%) and by up to 1.3 in ZnO, though changes over 0.2 eV within a host all had the right sign. Ten widths in GaN were within 11% on average, but their order was unreliable.", "cross_sections": "Missed badly. 30 of 44 got a value. The 16 that release under three times their relaxation energy were off by a median factor of 10, and by up to 10⁵. The other 14 were off by a median factor of about 6,000, and by up to 10¹⁰ or more, nearly all too low, as were all 7 at attractive centres.", "barriers": "Missed. The cross-sections' own had a value for only 11, which missed by 0.02 eV on average, or as much as their size. Of the 16 classical barriers on the curves, 8 were under 0.1 eV, and the rest were 0.12 to 2.3 eV. So a high barrier or a small cross-section here doesn't show that the real capture is slow."}, "known_error": "A random sample, of 69 levels of 25 defects, was repeated in HSE06 in a cell about twice as large, at one k-point. In gaps over 2 eV the levels moved by 0.3% of the gap on average, the relaxation energies by 1.5% of their mean and the barriers by 5% of theirs. In narrower gaps those were 1.3%, 7% and 27%, the last mostly in a few cases. Cross-sections typically moved under twofold, but at worst by over 10⁵ (in Ge). By the later, fuller set of those repeats, about one in nine distances between the minima, and one in seven Huang–Rhys factors, moved by 10% or more. Searching 26 crossings in all coordinates changed their barriers by about 20% of their mean, and lowered 5 by over 0.1 eV. In a small cell, VASP's HSE06 repeated 172 sums of the two relaxation energies to 0.3% of their mean in the wider gaps, and to 0.5% in the narrower. In one more it ended in another electronic state, and was 55% higher. A barrier that rests on an extended curve is rough. Searching 61 defects again, with three times the random moves, found a lower state at 7 of their 183 stable charges (4%).", "definitions": "Q is the mass-weighted distance along the straight line from the higher charge's minimum (x = 0) to the lower's (x = 1). A charge's relaxation energy is its energy at the other's structure above its own minimum. Its phonon energy is from the cell's curvature along Q about that minimum, and its Huang–Rhys factor counts the phonons in its relaxation. A barrier on the curves is the least classical energy at which the two states meet, with the carrier at its band's edge. Tunnelling or a crossing off the line can make a real activation energy far lower, and a repulsive centre's field adds to it. Marcus's is (released − λ)²/4λ, for the mean relaxation energy λ, where the two are within twofold. A capture is inverted if it releases more than the final charge's relaxation energy. Light's energies are vertical ones, between the level and that band's edge. They're given where they lie in the gap and both charges keep the carrier on the defect, and don't show that it glows. A width is at half height, for a Gaussian. It takes one vibration along the line for all those in the cell, and so is narrower than they would give wherever soft and stiff ones both take part. A cross-section is for direct capture by many phonons alone, into one final structure, and is the coefficient over √(3kT/m), with the density-of-states mass. It leaves out capture through excited or hydrogen-like states, other vibrations, Auger capture and light, so a real one can be far larger. The carrier is taken to be in its band, though many oxides trap holes by themselves. A host's atom between the sites, with an empty site beside it, has sometimes just swung aside by about 1 Å, with its bonds whole. A small v is a vacancy.", "notes_with_values_in_HSE06_unless_they_name_another_method": ["In this host HSE06 traps a hole with no defect, about 0.24 eV from its band's edge. So a defect binds one only by as much as its level is deeper than that.", "Some of these results are doubtful; see the notes after them."], "band_gap_eV": {"HSE06": 4.21, "DD-r²SCAN": 5.54, "HISS": 5.39, "r²SCAN": 3.02}, "level_above_valence_band_eV": {"HSE06": 0.56, "DD-r²SCAN": 1.34, "HISS": 1.17, "r²SCAN": -0.04}, "distance_between_the_minima_u½Å": {"HSE06": 2.79, "DD-r²SCAN": 2.92, "HISS": 2.99, "r²SCAN": 0.92}, "longest_move_of_an_atom_Å": {"HSE06": 0.22, "DD-r²SCAN": 0.23, "HISS": 0.24, "r²SCAN": 0.05}, "part_of_each_relaxation_energy_from_ions_beyond_the_cell_eV": 0.3, "states": [{"charge": 1, "net_spin_μB": 1, "structure_in_HSE06": "One Be lies 0.40 Å from a 4-fold site of Ga, with 4 O at 1.57 to 1.71 Å. One Ca lies 0.33 Å from a 6-fold site of Ga, with 6 O at 2.13 to 2.43 Å. Those two atoms are 3.21 Å apart. Of the host's other atoms, these have drawn together: O–O from 2.95 to 1.47 Å. Of the host's other atoms, these have drawn apart: O–Ga from 1.94 to 2.67 Å.", "relaxation_is_a_rough_one_from_an_extended_curve_in": "HSE06 and r²SCAN", "relaxation_energy_eV": {"HSE06": 0.96, "DD-r²SCAN": 1.24, "HISS": 1.34, "r²SCAN": 0.38}, "phonon_energy_meV": {"HSE06": 29, "DD-r²SCAN": 31, "HISS": 31, "r²SCAN": 26}, "Huang_Rhys_factor": {"HSE06": 27.0, "DD-r²SCAN": 34.0, "HISS": 38.0, "r²SCAN": 6.9}}, {"charge": 0, "net_spin_μB": 0, "structure_in_HSE06": "One Be lies 0.40 Å from a 4-fold site of Ga, with 4 O at 1.57 to 1.71 Å. One Ca lies 0.32 Å from a 6-fold site of Ga, with 6 O at 2.14 to 2.43 Å. Those two atoms are 3.22 Å apart. Of the host's other atoms, these have drawn together: O–O from 2.95 to 1.47 Å. Of the host's other atoms, these have drawn apart: O–Ga from 1.94 to 2.67 Å.", "relaxation_energy_eV": {"HSE06": 1.33, "DD-r²SCAN": 1.46, "HISS": 1.53, "r²SCAN": 0.44}, "phonon_energy_meV": {"HSE06": 35, "DD-r²SCAN": 36, "HISS": 36, "r²SCAN": 37}, "Huang_Rhys_factor": {"HSE06": 33.0, "DD-r²SCAN": 36.0, "HISS": 38.0, "r²SCAN": 7.4}}], "electron_capture": {"reaction": "Be_Ga–Ca_Ga(+1) + e⁻ → Be_Ga–Ca_Ga(0)", "centre": "attractive", "energy_released_eV": {"HSE06": 3.65, "DD-r²SCAN": 4.2, "HISS": 4.22, "r²SCAN": 3.07}, "barrier_rests_on_an_extended_curve_in": "r²SCAN", "Marcus's_barrier_eV": {"HSE06": 1.37, "DD-r²SCAN": 1.51, "HISS": 1.35, "r²SCAN": "over 2.5"}, "emitted_light_eV": {"HSE06": 2.32, "DD-r²SCAN": 2.74, "HISS": 2.7, "r²SCAN": 2.63}, "its_width_at_0_K_eV": {"HSE06": 0.57, "DD-r²SCAN": 0.59, "HISS": 0.6, "r²SCAN": 0.41}, "absorbed_light_that_frees_the_carrier_eV": {"DD-r²SCAN": 5.44}, "doubts_on_the_cross_section": "The coupling along the line is very weak, as it is where symmetry forbids it, so other vibrations, or a band just past the edge, may carry the capture. An attractive centre often captures much faster through its hydrogen-like states.", "direct_multiphonon_cross_section_at_300_K_cm²": {"HSE06": "under 1e-24", "DD-r²SCAN": "under 1e-24", "HISS": "under 1e-24", "r²SCAN": "under 1e-24"}, "in_HSE06": {"coupling_eV_per_u½Å": 0.0024, "coupling_taken_at": "Be_Ga–Ca_Ga(+1)", "Sommerfeld_factor_at_300_K": 7.7}}, "hole_capture": {"reaction": "Be_Ga–Ca_Ga(0) + h⁺ → Be_Ga–Ca_Ga(+1)", "centre": "neutral", "energy_released_eV": {"HSE06": 0.56, "DD-r²SCAN": 1.34, "HISS": 1.17, "r²SCAN": -0.04}, "barrier_rests_on_an_extended_curve_in": "HSE06, DD-r²SCAN and r²SCAN", "barrier_on_the_curves_eV": {"HSE06": 0.06, "DD-r²SCAN": 0.0, "HISS": 0.01}, "Marcus's_barrier_eV": {"HSE06": 0.07, "DD-r²SCAN": 0.0, "HISS": 0.01, "r²SCAN": 0.13}, "emitted_light_eV": {"DD-r²SCAN": 0.1}, "absorbed_light_that_frees_the_carrier_eV": {"HSE06": 1.89, "DD-r²SCAN": 2.8, "HISS": 2.69, "r²SCAN": 0.39}, "doubts_on_the_cross_section": "A value over 1.1e-14 cm² passes what s-wave scattering allows at 300 K, so it only shows that the capture is very fast.", "direct_multiphonon_cross_section_at_300_K_cm²": {"HSE06": 7.8e-15, "DD-r²SCAN": 5.3e-14, "HISS": 4e-14, "r²SCAN": 5.7e-17}, "its_range_among_the_hybrids_in_decades": 0.8, "in_HSE06": {"coupling_eV_per_u½Å": 0.037, "coupling_taken_at": "Be_Ga–Ca_Ga(+1)", "Sommerfeld_factor_at_300_K": 1.0, "coefficient_at_300_K_cm³_per_s": 4.7e-08, "cross_section_cm²": {"150 K": 7.7e-15, "450 K": 8.2e-15}, "its_activation_energy_near_300_K_eV": 0.0}}, "agreement_between_methods": {"the_level_lies": {"in the gap's lower half": "HSE06, DD-r²SCAN and HISS", "outside the gap": "r²SCAN"}, "the_lower_barrier_on_the_curves_is": {"the hole's": "HSE06, DD-r²SCAN, HISS and r²SCAN"}, "the_electron's_capture_is": {"inverted": "HSE06, DD-r²SCAN, HISS and r²SCAN"}, "the_hole's_capture_is": {"not inverted": "HSE06, HISS and r²SCAN", "inverted": "DD-r²SCAN"}, "range_of_λ_among_the_hybrids_as_percent_of_its_mean": 22}, "atoms_in_HSE06": {"orbital_that_takes_the_carrier": "By Löwdin's projections at x = 0.5 and one k-point, which can make like atoms differ, it has 67% on O8 (mostly p) and 9% on O12 (mostly p), and 4% on the half of the atoms that is furthest from the defect.", "bonds_and_near_distances_that_change_most_Å_from_+1_to_0": ["Ga2–O8 2.065 → 1.883", "Ga2–O13 1.978 → 2.116", "O8–Ca1 2.299 → 2.171", "Ga1–O8 1.916 → 1.801", "O11–Ga3 2.120 → 2.054", "Ga1–O10 1.812 → 1.861"], "columns": "atom | place at x = 0, in Å from the defect's middle | move to x = 1, in Å | moments at x = 0 and 1, in μB | Bader charges likewise", "nearest_atoms": ["Be1 | 0.02 -0.60 1.49 | 0.01 0.01 0.00 | 0.00 0.00 | 1.75 1.75", "Ca1 | -0.02 0.60 -1.49 | 0.00 0.04 0.01 | 0.01 0.00 | 1.61 1.60", "O1 | -1.20 -0.71 2.47 | 0.00 -0.01 -0.01 | 0.00 0.00 | -1.48 -1.48", "O2 | 0.99 0.65 1.41 | -0.01 0.01 0.01 | 0.01 0.00 | -1.45 -1.47", "O3 | 0.68 -2.01 1.00 | 0.00 0.00 0.00 | 0.00 0.00 | -0.81 -0.81", "O4 | -0.08 -1.32 -0.06 | 0.00 0.00 0.00 | 0.00 0.00 | -0.79 -0.79", "O5 | 2.11 0.73 -1.38 | 0.02 -0.01 -0.02 | 0.01 0.00 | -1.36 -1.36", "O6 | -2.02 0.72 -2.49 | 0.00 -0.02 -0.02 | 0.00 0.00 | -1.37 -1.37", "O7 | 0.16 -0.95 -3.16 | 0.00 0.00 -0.01 | 0.00 0.00 | -1.35 -1.36", "O8 | -0.38 2.58 -0.37 | -0.07 -0.07 -0.10 | 0.80 0.00 | -0.82 -1.37", "O9 | 0.15 2.37 -3.16 | 0.00 -0.01 -0.03 | 0.00 0.00 | -1.35 -1.35", "Ga1 | 0.19 2.27 1.44 | -0.07 0.02 -0.21 | 0.01 0.00 | 1.97 1.96", "O10 | -1.25 2.27 2.53 | 0.01 0.00 -0.04 | 0.00 0.00 | -1.34 -1.35", "Ga2 | 0.03 3.90 -1.90 | -0.02 -0.10 0.14 | 0.01 0.00 | 2.05 2.05", "O11 | -1.89 3.80 -2.45 | -0.01 0.02 -0.03 | 0.01 0.00 | -1.35 -1.35", "O12 | -2.73 3.74 0.59 | -0.09 0.04 0.03 | 0.06 0.00 | -1.31 -1.33", "O13 | 0.17 5.35 -3.23 | 0.00 -0.01 0.04 | 0.00 0.00 | -1.35 -1.35", "Ga3 | -1.72 5.32 -3.91 | 0.02 -0.02 0.03 | 0.00 0.00 | 2.05 2.05"]}, "curves_in_HSE06": {"columns": "x | Q in u½Å | the cell's energy in eV above its own minimum, of Be_Ga–Ca_Ga(+1) | of Be_Ga–Ca_Ga(0). Brackets mark a point that the curve leaves out, as one charge's electrons are changing their state there or before it, and a dash one that wasn't obtained.", "points": ["-1.82 | -5.07 | 2.605 | 6.865", "-1.34 | -3.72 | 1.400 | 4.930", "-0.87 | -2.43 | 0.599 | 3.311", "-0.43 | -1.19 | 0.144 | 2.013", "0.00 | 0.00 | 0.000 | 1.033", "0.25 | 0.70 | 0.048 | 0.597", "0.50 | 1.39 | 0.186 | 0.273", "0.75 | 2.09 | 0.386 | 0.070", "1.00 | 2.79 | (0.567) | 0.000", "1.36 | 3.78 | (0.793) | 0.152", "1.70 | 4.74 | – | 0.615", "2.04 | 5.69 | – | 1.415", "2.39 | 6.66 | – | 2.616"]}, "host_crystal": {"primitive_cell_Å": ["0.0000 3.0398 0.0000", "-1.3888 0.0000 5.6410", "6.1283 -1.5199 0.0022"], "supercell_matrix": [[-2, -2, -1], [-4, 1, 0], [1, -1, -2]], "nearest_image_Å": 12.6, "means_over_directions_in_r²SCAN": {"optical_permittivity": 3.78, "static_permittivity": 11.0, "mean_longitudinal_optical_phonon_meV": 80}, "masses_of_one_band_and_valley_in_HSE06": {"electron": {"density_of_states": 0.27, "harmonic_mean": 0.27}, "hole": {"density_of_states": 3.7, "harmonic_mean": 3.6}}}, "notes_on_the_results": {"notes_with_values_in_HSE06_unless_they_name_another_method": ["In r²SCAN the level lies outside the gap, so one of the two charges would give up its carrier to a band."]}, "run_times": ["HSE06 relaxation and search for lower electronic states in our DFT code, 3 runs (170 atoms): 22 to 36 s each on one H100.", "HSE06 in our DFT code: both charges' relaxations, the points of both curves, and the searches for lower electronic states (170 atoms): 278 s on one H100.", "HSE06 relaxation of the perfect supercell, and band edges in the primitive cell, in our DFT code (170 atoms): 19 s on one H200.", "HSE06 electron–phonon couplings with the band edges in our DFT code (170 atoms): 184 s on one H100.", "DD-r²SCAN in our DFT code: both charges' relaxations, the points of both curves, and the searches for lower electronic states (170 atoms): 288 s on one H100.", "DD-r²SCAN relaxation of the perfect supercell, and band edges in the primitive cell, in our DFT code (170 atoms): 17 s on one H200.", "HISS in our DFT code: both charges' relaxations, the points of both curves, and the searches for lower electronic states (170 atoms): 291 s on one H100.", "HISS relaxation of the perfect supercell, and band edges in the primitive cell, in our DFT code (170 atoms): 51 s on one H200.", "r²SCAN in our DFT code: both charges' relaxations, the points of both curves, and the searches for lower electronic states (170 atoms): 954 s on 32 vCPUs (Intel Xeon 6975P-C).", "r²SCAN relaxation of the perfect supercell, and band edges in the primitive cell, in our DFT code (170 atoms): 20 s on 32 vCPUs (AMD EPYC)."]}